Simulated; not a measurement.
{"series": "WO2Cl* → WO2* + Cl*, on the clean faces of conductors", "what_changes": "the face", "about": "These values are gathered from the members' own records, and the series may have further members that aren't given here. A pair of members is compared in the methods that have both. The methods disagree on it if two put it in opposite orders, each by more than any stated margin, and it's otherwise too close to tell if one is within that margin. Signs are counted likewise. A percentage is null where the mean size is within the margin. Agreement between methods doesn't show that they're right.", "quantities": [{"quantity": "the reaction's energy, in eV", "methods_and_checks": ["Plane-wave PAW DFT. rev-vdW-DF2 made the structures and vibrations, from starts that learned potentials proposed, and r²SCAN+rVV10, optB88-vdW and RPBE are single points on those structures. optB88-vdW is close kin to rev-vdW-DF2, so their agreement shows little, and RPBE has no dispersion, so it binds large fragments too weakly. A star marks what is adsorbed. Each fragment is alone in its cell on a clean face, where a film that grows is crowded and rough. Energies are electronic, with no zero-point energy unless they say so. Against 9 binding energies of H, O and small molecules on Ru, Rh and Ir, derived from measurements, the mean absolute error was 0.33 eV (29% of the mean size) in rev-vdW-DF2, 0.49 (43%) in r²SCAN+rVV10, 0.33 (29%) in optB88-vdW and 0.29 (25%) in RPBE. In rev-vdW-DF2, all of them were too strong. RPBE's error is mostly that of NH₃ and two alkanes, which it binds too weakly or not at all. In rev-vdW-DF2, 7 differences between them of over 0.2 eV (0.61 on average) were 25% off, and 100% had the right sign. So rev-vdW-DF2 missed our pass mark (0.2 eV and 25%, with differences under 50% off and 85% right in sign). Trends between faces are barely tested. No measured case had a halogen, a precursor or a large ligand, or was on Mo or a compound. In all 26 whole reactions that were checked against tabulated enthalpies (of metal halides, carbonyls and RuO₄), all four methods put the way from the gaseous precursor to the film too far uphill, by a mean 1.6 to 1.9 eV a molecule (47% to 57% of the mean size). Their spread doesn't show this error, and how it's shared among the steps is unknown."], "members": [{"member": "W(110)", "rev-vdW-DF2": -0.53, "r²SCAN+rVV10": -0.53, "optB88-vdW": -0.5, "RPBE": -0.43}, {"member": "tetragonal WSi₂(112)", "note": "WO2* moves distant atoms of the slab by up to 0.41 Å, so its energy may include a change of the face itself.", "rev-vdW-DF2": -0.09, "r²SCAN+rVV10": -0.09, "optB88-vdW": -0.08, "RPBE": -0.17}], "agreement": {"margin": 0.05, "all methods but RPBE": {"on_each_member's_sign": {"agree": 2, "disagree": 0}, "on_each_pair's_order": {"agree": 1, "disagree": 0}}, "all methods": {"on_each_member's_sign": {"agree": 2, "disagree": 0}, "on_each_pair's_order": {"agree": 1, "disagree": 0}}, "r²SCAN+rVV10 against rev-vdW-DF2": {"on_each_member's_sign": {"agree": 2, "disagree": 0}, "on_each_pair's_order": {"agree": 1, "disagree": 0}, "mean_difference": 0.0, "mean_absolute_difference_as_percent_of_the_mean_size": 0.0, "mean_absolute_difference_in_changes_between_members_as_percent_of_their_mean_size": 0.0}, "optB88-vdW against rev-vdW-DF2": {"on_each_member's_sign": {"agree": 2, "disagree": 0}, "on_each_pair's_order": {"agree": 1, "disagree": 0}, "mean_difference": 0.02, "mean_absolute_difference_as_percent_of_the_mean_size": 6.5, "mean_absolute_difference_in_changes_between_members_as_percent_of_their_mean_size": 4.5}, "RPBE against rev-vdW-DF2": {"on_each_member's_sign": {"agree": 2, "disagree": 0}, "on_each_pair's_order": {"agree": 1, "disagree": 0}, "mean_difference": 0.01, "mean_absolute_difference_as_percent_of_the_mean_size": 29.0, "mean_absolute_difference_in_changes_between_members_as_percent_of_their_mean_size": 40.9}}}, {"quantity": "the barrier, as the rise from the reactants to the highest of them, the top and the products, in eV", "methods_and_checks": ["Plane-wave PAW DFT. rev-vdW-DF2 made the structures and vibrations, from starts that learned potentials proposed, and r²SCAN+rVV10, optB88-vdW and RPBE are single points on those structures. optB88-vdW is close kin to rev-vdW-DF2, so their agreement shows little, and RPBE has no dispersion, so it binds large fragments too weakly. A star marks what is adsorbed. Each fragment is alone in its cell on a clean face, where a film that grows is crowded and rough. Energies are electronic, with no zero-point energy unless they say so. Against 15 barriers of small molecules on Ru, Rh, Ir and NiAl, derived from measurements (three are those of functionals that match molecular beams, one of them RPBE), the mean absolute error was 0.41 eV (46% of the mean size) in rev-vdW-DF2, 0.50 (55%) in r²SCAN+rVV10, 0.35 (39%) in optB88-vdW and 0.16 (18%) in RPBE. On average rev-vdW-DF2 put the 7 from the gas 0.56 eV (77%) too low, the 5 splittings on the surface 0.29 eV (31%) too low and the 3 recombinations 0.28 eV (22%) too high. In rev-vdW-DF2, 29 differences between them of over 0.2 eV (0.87 on average) were 58% off, and 86% had the right sign. So rev-vdW-DF2 missed our pass mark (0.2 eV and 25%, with differences under 50% off and 85% right in sign). RPBE met it. Trends between faces are barely tested. No measured case had a halogen, a precursor or a large ligand, or was on Mo or a silicide. In all 26 whole reactions that were checked against tabulated enthalpies (of metal halides, carbonyls and RuO₄), all four methods put the way from the gaseous precursor to the film too far uphill, by a mean 1.6 to 1.9 eV a molecule (47% to 57% of the mean size). Their spread doesn't show this error, and how it's shared among the steps is unknown."], "members": [{"member": "W(110)", "rev-vdW-DF2": 0.4, "r²SCAN+rVV10": 0.44, "optB88-vdW": 0.42, "RPBE": 0.66}, {"member": "tetragonal WSi₂(112)", "note": "WO2* moves distant atoms of the slab by up to 0.41 Å, so its energy may include a change of the face itself. On a rigid slab the saddle has no imaginary mode, so its lowest one is left out of the rates. The top moves distant atoms of the slab by up to 0.52 Å, so its energy may include a change of the face itself.", "rev-vdW-DF2": 0.35, "r²SCAN+rVV10": 0.41, "optB88-vdW": 0.27, "RPBE": 0.43}], "agreement": {"margin": 0.05, "all methods but RPBE": {"on_each_member's_sign": {"agree": 2, "disagree": 0}, "on_each_pair's_order": {"agree": 0, "disagree": 0, "too_close_to_tell": 1}}, "all methods": {"on_each_member's_sign": {"agree": 2, "disagree": 0}, "on_each_pair's_order": {"agree": 0, "disagree": 0, "too_close_to_tell": 1}}, "r²SCAN+rVV10 against rev-vdW-DF2": {"on_each_member's_sign": {"agree": 2, "disagree": 0}, "on_each_pair's_order": {"agree": 0, "disagree": 0, "too_close_to_tell": 1}, "mean_difference": 0.05, "mean_absolute_difference_as_percent_of_the_mean_size": 13.3, "mean_absolute_difference_in_changes_between_members_as_percent_of_their_mean_size": 40.0}, "optB88-vdW against rev-vdW-DF2": {"on_each_member's_sign": {"agree": 2, "disagree": 0}, "on_each_pair's_order": {"agree": 0, "disagree": 0, "too_close_to_tell": 1}, "mean_difference": -0.03, "mean_absolute_difference_as_percent_of_the_mean_size": 13.3, "mean_absolute_difference_in_changes_between_members_as_percent_of_their_mean_size": 200.0}, "RPBE against rev-vdW-DF2": {"on_each_member's_sign": {"agree": 2, "disagree": 0}, "on_each_pair's_order": {"agree": 0, "disagree": 0, "too_close_to_tell": 1}, "mean_difference": 0.17, "mean_absolute_difference_as_percent_of_the_mean_size": 45.3, "mean_absolute_difference_in_changes_between_members_as_percent_of_their_mean_size": 360.0}}}]}